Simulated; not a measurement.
{"formula": "MgCdTe2", "space_group": "Pmc2_1", "property": "point defect", "of": {"defect": "Tb on Cd's site"}, "method": {"name": "HSE06 supercell at one k-point, with the atoms held where r²SCAN+rVV10 left them after a search in PBEsol, and corrected for its size, with the 4f electrons of Tb held in the core, as many as Tb³⁺ has", "program": "VASP 6.6.1, with our DFT code for the band gap and the permittivities, and pydefect 0.10.1 for the correction", "known_error": "This sort of defect wasn't checked systematically, but donors' levels deeper than 0.1 eV were 0.3 eV from measured ones on average, and anion vacancies' 0.5 eV; any level at which the 4f shell of Tb gains or loses an electron is missing, and so is any charge that needs one."}, "notes": ["Charges from +1 to −1 were calculated, in a supercell of 48 atoms whose images lie 10.9 Å apart. There, at one mean-value k-point, away from Γ, VASP relaxed ten defect structures with PBEsol, and then, with r²SCAN+rVV10, the best at each charge that the defect held. A relaxation stops, often at its first step in the second functional, once it is predicted to gain under 4 meV more in the first or 8 meV in the second, and that gain is counted. One that runs out of steps may have up to 50 meV left. The size correction (after Kumagai and Oba) uses a static permittivity of 8.3 to 8.8 by axis.", "This Tb has its usual valence at a charge of +1, so at −1 the last electrons may be trapped on the host's atoms beside it. Only the nearest neighbours are listed, so longer bonds may be left out.", "The remaining notes are on the crystal's structure and ground state.", "The gap in r²SCAN+rVV10 is typically 20 to 30% too narrow, by our tests.", "With spin–orbit coupling a gap in r²SCAN+rVV10 is usually too narrow, so it needn't be nearer the real one than the gap without."], "caution": "Some of these results are doubtful; see the notes after them.", "values": {"host_band_gap_eV": 2.42, "stable_charges": [1, -1], "transition_levels": [{"charges": "+1/-1", "above_valence_band_eV": 2.28, "below_conduction_band_eV": 0.14}]}, "structure": {"cell": {"a": 4.588, "b": 7.908, "c": 7.498}, "sites": [["Mg", "2a", 0, 0.1665, 0], ["Cd", "2b", 0.5, 0.3332, 0.4986], ["Te", "2a", 0, 0.1639, 0.6283], ["Te", "2b", 0.5, 0.3293, 0.1211]], "relaxed_in": "r²SCAN+rVV10", "starting_structure": "a calculated one from the Alexandria database"}, "ground_state": {"method": "r²SCAN+rVV10", "program": "our DFT code", "energy_above_hull_meV_per_atom": 4, "magnetic_order": "none"}, "notes_on_the_results": {"notes": ["VASP then ran HSE06 on four of the defect's structures and on the perfect cell, with the atoms held. Those are the states that were stable in r²SCAN or might become so, and the hybrid hasn't tested any other charge. The valence-band top is the perfect cell's highest level, moved by r²SCAN's step from its k-point to the true top, and the gap of 2.4 eV is HSE06's by our DFT code. These values leave out spin–orbit coupling, which narrows the ground state's gap by 0.25 eV.", "As the Fermi level rises through the gap, the defect's charge goes from +1 to −1. (+1/−1) lies 2.28 eV above the valence-band top and 0.14 eV below the conduction-band bottom. It takes more than one electron at once (negative U), and there the charge 0 lies 0.10 eV higher by a hydrogen-like estimate.", "Counting from the valence-band top, the study from r²SCAN+rVV10's energies, in the same gap, has (+1/−1) at 2.17 eV.", "At a charge of +1, it has 4 Te at 2.95 Å, where Cd had 4 Te at 2.83 Å. At a charge of −1, it has 4 Te at 2.94 to 3.07 Å and 1 Cd at 3.00 Å, where Cd had 4 Te at 2.83 Å, and lies 0.3 Å off the site, and one Cd atom has moved 2.0 Å towards the defect's site.", "At a charge of −1 at least one starting structure didn't settle, or rearranged the whole cell, and is left out. The 4f electrons of Tb are held in the core, so any band edge, level or trapping that they would bring is left out.", "HSE06 often makes so wide a gap too narrow, by a few tenths of an eV or, in the widest, by over 2 eV, so levels may lie further from one edge or both than is given, and one just inside the true gap may be missed.", "Another form of this crystal is 1 meV per atom lower, so this one may be unstable to a distortion that this supercell can't hold."]}, "run_times": {"this_property": ["Our DFT code, r²SCAN single point, 2 runs (8 atoms): 8 s (45 k-points) and 16 s (144 k-points) on 4 vCPUs (AMD EPYC).", "Our DFT code, r²SCAN single point with band energies, 3 runs (8 atoms): from 9 s (45 k-points, bands at 4 k-points) to 16 s (45 k-points, bands at 48 k-points) on 4 vCPUs (AMD EPYC), summing to 37 s.", "Our DFT code, HSE06 single point with band energies (8 atoms, 45 k-points, bands at 2 k-points): 67 s on 16 vCPUs (AMD EPYC).", "Our DFT code, r²SCAN DFPT Γ-point phonons, permittivity and Born charges with their ground state (8 atoms, 54 k-points, 128-point k-mesh for the density and further k-points of its own for the field's response): 78 s on 16 vCPUs (AMD EPYC).", "pydefect, finite-size charge corrections, 15 runs: 2 s each on 4 vCPUs, summing to 30 s.", "Its runs, timed or not, include those on the perfect crystal, and the semilocal search for the defect's structures."]}}